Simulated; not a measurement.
{"formula": "SrIr3Si7", "space_group": "R-3c", "property": "optical response and colour of a metal", "method": {"name": "r²SCAN", "program": "dft", "known_error": "In our tests on 21 metals, its reflectance near 633 nm missed the measured one by 4 percentage points in the median, but by 19 to 28 in copper, TiN and AuAl₂, and in an earlier test by 38 in VN."}, "notes": ["The spectrum is that of independent particles, without local fields or spin–orbit coupling. The free electrons' damping isn't calculated, but taken as 0.1 eV. The transitions between bands are smeared by 0.1 eV, and their lifetimes, which would smooth peaks and dips, are left out.", "A reflectance is a flat surface's at normal incidence, and the colour is that of its mirror reflection in daylight. They and ε are means over polarisations. The film is free-standing and has that mean ε, and the sunlight is AM1.5G. The sphere is far smaller than the wavelength, and a value for a range is a mean over photon energy.", "The lowest plasmon is taken as the first energy at which ε₁ rises through zero with an ε₂ under 2, or under 5 if that zero is sharp. The strongest peak of energy loss can lie far higher. Over 8 eV ε₁ often grazes zero, so the plasmon can be many eV wide, and another zero could have counted. Its energy hasn't been tested against measurement."], "values": {"unscreened_plasma_energy_of_free_electrons_eV": 2.21, "least_unscreened_plasma_energy_over_polarisations_eV": 2.03, "polarisation_of_plasmon_and_onset": "across c", "lowest_plasmon_eV": 18.42, "interband_onset_eV": null, "reflectance_percent": {"450 nm": 45, "550 nm": 43, "633 nm": 44, "650 nm": 44}, "permittivity_at_633_nm": {"ε1": 16, "ε2": 14}, "interband_ε2": {"0.5 eV": 20, "0.75 eV": 19, "1 eV": 17, "1.25 eV": 9.7, "1.5 eV": 7.9, "2 eV": 14, "3 eV": 20, "5 eV": 17}, "colour_CIELAB": {"L*": 71, "a*": 3, "b*": -3, "C*": 4}, "sunlight_absorbed_by_an_opaque_piece_percent": 57, "daylight_through_a_10_nm_film_percent": 29, "width_of_hyperbolic_range_eV": 0.0, "absorption_of_a_small_sphere_in_water_um2_per_um3": {"400 to 700 nm": 6.9, "700 to 1350 nm": 4.0}, "mean_interband_ε2_from_800_to_2500_nm": 15}, "structure": {"cell": {"a": 7.666, "c": 20.2}, "sites": [["Sr", "6b", 0, 0, 0], ["Ir", "18e", 0.3186, 0, 0.25], ["Si", "6a", 0, 0, 0.25], ["Si", "36f", 0.0124, 0.1998, 0.1379]], "relaxed_in": "r²SCAN", "starting_structure": "a calculated one from the Alexandria database"}, "ground_state": {"method": "r²SCAN", "program": "dft", "energy_above_hull_meV_per_atom": 12, "magnetic_order": "none"}, "notes_on_the_results": {"notes": ["The free electrons' plasma energy is 2.21 eV (2.3 across c and 2.0 along c). The plasmon is given for light polarised across c, where the crystal conducts best. That polarisation's ε₁ first rises through zero at 0.38 eV, but with an ε₂ of 27 that is too damped to count as a plasmon. The lowest zero that is sharp, or has little loss, is the plasmon at 18.42 eV.", "Up to 8 eV, the mean ε₂ of the transitions between bands has local peaks of 14 at 2.0 eV and 20 at 3.1 eV. For light polarised across c, the ε₂ of the transitions between bands is already over 1 at 0.3 eV, the lowest energy that is looked at, so no onset is given. A clear window, in which it stays under 1 just above the plasmon, is looked for only where the plasmon lies under 5 eV.", "At 633 nm, depending on the polarisation, it reflects 43% across c and 46% along c, a contrast of 2 points by the unrounded values.", "Between 0.5 and 5 eV, a small sphere of it in water absorbs with its most prominent peak at 1.16 eV, where its cross-section for each volume is 5.7 μm² per μm³ and ε is 6.2 + 11i for the polarisation that absorbs most. By 5 eV that cross-section has risen further, to 30. The sphere's plasmon needs ε₁ near −3.5 and a small ε₂.", "From 5.91 eV to 6.13 eV, ε₁ is negative for one polarisation and positive for another, and that is the widest of several such stretches. But to count as hyperbolic it has to be larger in size than ε₂ in both, and no such range is 0.05 eV wide. Within that stretch it comes nearest at 6.04 eV, where ε is −2.6 + 12i across c and 0.35 + 12i along c."]}, "run_times": {"this_property": ["r²SCAN single point with independent-particle optics (22 atoms, 6×6×6 k-mesh, 233 bands, k·p interpolation between the k-points): 47 s on 16 vCPUs (AMD EPYC)."]}}